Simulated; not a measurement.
{"what": "the O 1s and Ga 2p XPS lines at a defect", "defect": "interstitial H", "place": "5.0 Å into the amorphous InGaZnO₄ from interface 1, amorphous InGaZnO₄ under amorphous SiO₂", "stack": "amorphous SiO₂ on amorphous InGaZnO₄ (model 2)", "series": ["XPS lines: interstitial H in a stack of amorphous SiO₂ on amorphous InGaZnO₄ (model 2), by its depth at interface 1, amorphous InGaZnO₄ under amorphous SiO₂"], "model": "The clean cell has 245 atoms and is 11.0 × 11.0 Å in the plane. It repeats 14 Å of amorphous InGaZnO₄ and 13 Å of amorphous SiO₂, with no vacuum. The periodic stack has 14 Å of amorphous InGaZnO₄ and 13 Å of amorphous SiO₂, with two abrupt interfaces and no hydrogen. Both glasses were melted and quenched together, with walls to keep their cations from mixing, on the learned potential NEP89, and then annealed on the learned potential PET-MAD, while a restraint kept the layers from polarising along the normal. This one was chosen from 8 that r²SCAN relaxed, by their energies, gaps, built-in fields and odd coordinations. r²SCAN aged it by keeping whichever of 280 local disturbances lowered it, and relaxed its atoms and its period at a fixed area. It is one model of many possible local structures.", "method": "XPS binding energies by ΔSCF in VASP 6.6.1, with plane waves to 420 eV and PAW potentials, in the screened hybrid HSE06, the meta-GGA r²SCAN and the GGA PBEsol, each self-consistent. A binding energy is the total energy with one core electron taken from one atom, less the ground state's, with the atoms held. The valence electrons relax about the hole. The hole is spherical and has no spin, and the other core electrons are frozen, so there are no multiplets, spin–orbit splittings, satellites or widths. The structures were relaxed beforehand in our DFT code's HSE06. The runs have the one k-point (¼, ¼, ¼). The electron leaves the cell, and the hole's periodic images are removed by this study's own solution of Komsa and Pasquarello's model, with the layers' calculated optical permittivities. That leaves a lone hole at its nearest interface, with the thick layer on each side going on for ever, and with any layer of under 8.5 Å between them as it is. No layer has free carriers. The defect has the lowest form that a search found near its site, from starts that were built by rule or proposed by learned potentials. It's named as it was built, and its bonds show what it became. Only a few of the added and near atoms have a hole. Most near ones were picked for a bond to an added atom or for the largest change of their potential in our DFT code, so they aren't typical. Each charge has the spin that a search for lower electronic states found in our DFT code, and keeps it with the hole. Of the charges that stayed at the defect, those given are up to three that HSE06 has lowest as the Fermi level crosses the upper half of the gap of amorphous InGaZnO₄, with the one at its top, and the neutral one of a bare O vacancy. None under −4 was tried, and those over +4 only for some impurities and added protons. The defect's own images are removed by that model too, with static permittivities, and its cell is lined up with the clean stack at the far atoms. The PAW files are Ga_d, H, In_d, O, Si_GW and Zn. VASP's warning from BRMIX comes once, as a charged cell's run starts from neutral atoms' densities, and is harmless there. Where mixing didn't settle, a run went on by direct minimisation, and any error from FEXCP is that first try's.", "known_errors": "Against measurements, this study's HSE06 values (r²SCAN's at metals) were off on average by 0.32 eV (28.4%) in 55 shifts of atoms at interfaces or defects (with the right sign in 50 of the 51 of 0.3 eV or more), 0.33 eV (12.1%) in 16 shifts between layers (with the right sign in 16 of the 16 of 0.3 eV or more) and 0.42 eV (42% of a typical shift of 1 eV) in 38 lines counted from another element's or from a metal's Fermi level. Our marks are 25% with nine right signs in ten for each of the first two groups, and 0.5 eV for the third. By those, the first misses. Without GeO₂'s values, whose miss led us to change Ge's PAW file, the first group was 0.29 eV (26.6%) off, and the first misses. 49 more measured values have no calculated one. A measured peak's assignment to a bonding is itself often inferred, and some were measured on another shell, as Ga's and Ge's 3d. Of the shifts in the first two groups, O's 12 were 0.50 eV (32.1%) off; Ga's 6 were 0.39 eV (55%) off, too small. As a test of the frozen core, HSE06's shifts between gas molecules were set against all-electron ΔSCF in PySCF: O 1s was, on average over 15 shifts, 0.02 eV (1%) off; Ga 2p was, on average over 2 shifts, 0.08 eV (5%) too large. In r²SCAN, a cell of twice the area moved six shifts in three clean stacks by up to 0.04 eV (4% of a shift of 1 eV), and a 4 × 4 mesh of k-points by up to 0.01. A shift between two layers includes this model's interface dipole. Its error can only be judged from the band offsets, which have the functional's own error too. In our DFT code's HSE06 its barrier for holes from amorphous InGaZnO₄ into amorphous SiO₂, as a mean over its interfaces, is 0.48 eV (30%) under one laboratory's measurement. Over this study's defects the size checks average 0.02, 0.03 and 0.07 eV at charges 0, ±1 and ±2 (about 9, 3 and 6% of the initial-state changes), though far-reaching forms have none. At ±3 and ±4, where few have one, the correction for the defect's images averages 0.4 eV (25%). No higher charge has one, so those are the least sure. ", "notes": ["With the defect in charge +1, 6 bonds beyond the defect's own atoms have formed or broken, so the changes include a rearrangement of the stack."], "conventions": "A shift is positive where the binding energy is higher, and counts from a layer's mean line in the clean stack: O 1s and Ga 2p from that of the amorphous InGaZnO₄. A mean line is that of the layer's regular inner atoms, with their mean initial state and the mean screening of up to three of them. A shift's initial-state part is that of the core's Kohn–Sham level in the ground state, and its final-state part is the rest, which comes from how the hole is screened. Each binding energy is calculated as a difference from the same line in a gas, and put on an absolute scale by the measured O 1s at 539.9 eV in H₂O (as given in Huang, J. Chem. Theory Comput., 20, 7990, 2024). A shift uses no measured value. The valence edge of amorphous InGaZnO₄ is its bulk's, at the layer's middle in the clean stack, in each functional's own bands, and a crystal's includes spin–orbit coupling. Its distance from this cell's last filled level is our DFT code's, with r²SCAN's for PBEsol. A measurement from the Fermi level is higher by that level's height over the edge. An IAO charge is an atom's charge in our DFT code's intrinsic atomic orbitals, in HSE06, without the hole. Atoms keep their numbers in the clean stack. A depth counts from the plane that divides two layers, which an interface's own atoms can lie on either side of. Interface 1 is amorphous InGaZnO₄ under amorphous SiO₂. Interface 2 is amorphous InGaZnO₄ over amorphous SiO₂. Added atoms follow the last. A change is an atom's binding energy with the defect, less its own in the clean stack. Places in Å count from the defect's centre, with z across the layers. In the model of the images the defect is three Gaussian charges of either sign, at that centre and 4 Å above and below it, which add up to its own and are fitted to the far atoms' levels. A size check is what a cell of twice the area, relaxed again, would add to a line's initial-state part, going by the potential at that atom in our DFT code's HSE06. The values don't include it.", "mean_lines_of_the_clean_stack": [{"line": "Ga 2p", "layer": "amorphous InGaZnO₄", "inner_atoms": 17, "of_which_a_hole_counts_in_the_mean": 3, "shift_eV": "the zero", "Ga 2p binding energy from the valence edge of amorphous InGaZnO₄, less that of gaseous GaCl₃ from the vacuum, eV": {"HSE06": -11.16, "r²SCAN": -10.4, "PBEsol": -10.15}, "standard_deviation_of_their_initial_state_shifts_in_PBEsol_eV": 0.17, "slope_of_the_layer's_initial_state_shifts_along_z_in_PBEsol_eV_per_nm": -0.07, "part of the line that is screening by the other layers, in the continuum model, eV": 0.05}, {"line": "O 1s", "layer": "amorphous InGaZnO₄", "inner_atoms": 46, "of_which_a_hole_counts_in_the_mean": 3, "shift_eV": "the zero", "O 1s binding energy from the valence edge of amorphous InGaZnO₄, eV": {"HSE06": 527.93, "r²SCAN": 528.75, "PBEsol": 529.07}, "standard_deviation_of_their_initial_state_shifts_in_PBEsol_eV": 0.33, "slope_of_the_layer's_initial_state_shifts_along_z_in_PBEsol_eV_per_nm": -0.07, "part of the line that is screening by the other layers, in the continuum model, eV": 0.04}, {"line": "O 1s", "layer": "amorphous SiO₂", "inner_atoms": 34, "of_which_a_hole_counts_in_the_mean": 3, "shift_eV": {"HSE06": 1.82, "r²SCAN": 1.83, "PBEsol": 1.73}, "O 1s binding energy from the valence edge of amorphous InGaZnO₄, eV": {"HSE06": 529.75, "r²SCAN": 530.58, "PBEsol": 530.8}, "standard_deviation_of_their_initial_state_shifts_in_PBEsol_eV": 0.21, "slope_of_the_layer's_initial_state_shifts_along_z_in_PBEsol_eV_per_nm": -0.48, "part of the line that is screening by the other layers, in the continuum model, eV": -0.09}], "the_same_atoms_in_the_clean_stack": [{"atom": "O111", "place": "4.9 Å into the amorphous InGaZnO₄ from interface 1", "bonds_angstrom": {"Ga20": 1.815, "Ga7": 1.841, "Zn48": 1.992}, "bond_angles_degrees": [104, 112, 121], "iao_charge": -0.9, "O 1s shift, eV": {"HSE06": 0.02, "r²SCAN": 0.03, "PBEsol": 0.03}, "parts_of_PBEsol's_shift_eV": {"initial_state": -0.24, "final_state": 0.27}}, {"atom": "Ga20", "place": "3.5 Å into the amorphous InGaZnO₄ from interface 1", "bonds_angstrom": {"O111": 1.815, "O221": 1.829, "O75": 1.829, "O131": 1.867}, "iao_charge": 1.05, "Ga 2p shift, eV": {"HSE06": -0.17, "r²SCAN": -0.15, "PBEsol": -0.14}, "parts_of_PBEsol's_shift_eV": {"initial_state": -0.16, "final_state": 0.02}}], "with_the_defect": [{"charge": "+1", "net_spin_moment_mu_B": 0, "Fermi levels at which our DFT code's HSE06 has it lowest of the charges that stayed at the defect, in eV over the valence edge of amorphous InGaZnO₄ where that layer comes nearest, in a gap of 2.62 eV": [0.0, 2.62], "place": "5.0 Å into the amorphous InGaZnO₄ from interface 1", "new_bonds_angstrom": {"Ga7–O228": 2.01, "Zn46–O88": 2.15, "Zn48–O63": 2.19, "O111–H246": 0.97}, "broken_bonds_angstrom": {"Zn45–O63": 2.96, "Zn46–O228": 2.58, "Zn54–O228": 3.09}, "atoms_with_a_hole": [{"atom": "O111", "which": "bonded to the added H", "place": "5.0 Å into the amorphous InGaZnO₄ from interface 1", "bonds_angstrom": {"H246": 0.972, "Ga20": 1.867, "Zn48": 2.175, "Ga7": 2.268}, "iao_charge": -0.79, "O 1s shift, eV": {"HSE06": 1.87, "r²SCAN": 1.84, "PBEsol": 1.66}, "parts_of_PBEsol's_shift_eV": {"initial_state": 0.89, "final_state": 0.77}, "change_eV": {"HSE06": 1.85, "r²SCAN": 1.82, "PBEsol": 1.64}, "parts_of_PBEsol's_change_eV": {"initial_state": 1.13, "final_state": 0.51}, "size_check_eV": -0.02}, {"atom": "Ga20", "which": "2.3 Å from the defect's centre", "place": "3.5 Å into the amorphous InGaZnO₄ from interface 1", "bonds_angstrom": {"O75": 1.816, "O221": 1.816, "O131": 1.851, "O111": 1.867}, "iao_charge": 1.06, "Ga 2p shift, eV": {"HSE06": 0.42, "r²SCAN": 0.43, "PBEsol": 0.39}, "parts_of_PBEsol's_shift_eV": {"initial_state": 0.36, "final_state": 0.03}, "change_eV": {"HSE06": 0.59, "r²SCAN": 0.58, "PBEsol": 0.53}, "parts_of_PBEsol's_change_eV": {"initial_state": 0.51, "final_state": 0.02}, "size_check_eV": -0.02}], "near_atoms_angstrom": {"H246": [0.0, 0.0, 0.0], "O111": [0.1, 0.97, -0.02], "O212": [-0.8, -1.66, 0.89], "Ga20": [-0.76, 1.62, 1.51], "O208": [-1.28, -0.39, -2.16], "Ga7": [-0.5, 1.26, -2.18], "O245": [1.39, -1.48, -1.77], "Zn52": [-2.56, -0.78, 0.97], "In30": [2.28, -1.71, 0.13], "Zn48": [1.95, 2.07, -0.33], "In23": [0.2, -1.29, 2.68], "O75": [-2.49, 1.16, 1.21], "O222": [2.11, -0.85, 2.01], "O105": [3.08, 0.22, -0.42], "O63": [1.34, 1.57, -2.38], "O221": [-0.44, 0.71, 3.05], "Ga4": [-0.2, -1.88, -2.6]}, "PBEsol's initial-state changes of the near atoms' lines, with no hole, eV": {"O111 1s": 1.13, "O212 1s": 0.47, "Ga20 2p": 0.51, "O208 1s": 0.15, "Ga7 2p": 0.41, "O245 1s": 0.22, "Zn52 2p": 0.3, "In30 3d": 0.21, "Zn48 2p": 0.14, "In23 3d": 0.28, "O75 1s": 0.25, "O222 1s": 0.19, "O105 1s": 0.2, "O63 1s": 0.31, "O221 1s": 0.28, "Ga4 2p": 0.23}}], "agreement_of_the_functionals_on_the_changes": {"margin": 0.1, "all methods": {"on_each_atom's_sign": {"agree": 2, "disagree": 0}, "on_each_pair's_order": {"agree": 1, "disagree": 0}}, "r²SCAN against HSE06": {"on_each_atom's_sign": {"agree": 2, "disagree": 0}, "on_each_pair's_order": {"agree": 1, "disagree": 0}, "mean_difference": -0.02, "mean_absolute_difference_as_percent_of_the_mean_size": 1.6, "mean_absolute_difference_in_changes_between_atoms_as_percent_of_their_mean_size": 1.6}, "PBEsol against HSE06": {"on_each_atom's_sign": {"agree": 2, "disagree": 0}, "on_each_pair's_order": {"agree": 1, "disagree": 0}, "mean_difference": -0.135, "mean_absolute_difference_as_percent_of_the_mean_size": 11.1, "mean_absolute_difference_in_changes_between_atoms_as_percent_of_their_mean_size": 11.9}}, "median minutes for one hole on 32 CPUs, with each functional starting from the last one's orbitals": {"PBEsol": 7.1, "r²SCAN": 7.0, "HSE06": 70.2}, "run_times": ["single points of the ground state in VASP, in PBEsol, then r²SCAN, then HSE06, 2 runs (245 to 246 atoms): 4,567 to 5,496 s each on 32 vCPUs (AMD EPYC).", "single points with a core hole in VASP, in PBEsol, then r²SCAN, then HSE06, 13 runs (245 to 246 atoms): 3,062 to 5,934 s each on 32 vCPUs (AMD EPYC, Intel Xeon)."]}